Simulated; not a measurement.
{"formula": "K4EuSi3O9", "space_group": "Ama2", "property": "magnetic ordering temperature, exchange couplings and magnons", "method": {"name": "r²SCAN+U (U = 5.4 eV on Eu) linear response, with a classical Monte Carlo", "program": "The DFT code and UppASD 6.0.2", "known_error": "In our tests its ordering temperature was within a fifth of the measured one for two antiferromagnetic insulators of Eu, but up to nearly twice it for two ferromagnetic ones and for MnF₂, and 14 to 41% too low for 9 of 12 insulators of 3d elements."}, "notes": ["These values belong to the calculated collinear order, which may well not be the real one, and another order would have others.", "The spins are turned slightly, with all the electrons free to relax, and the energy is mapped on E = −Σ J e·e over pairs of unit vectors, so a positive J favours parallel spins.", "The response is on a k-mesh of 48 points, with 352 empty bands and a smearing of 0.05 eV.", "The remaining notes are on the crystal's structure and ground state.", "r²SCAN can make the volume of a compound of divalent Eu 5% too small.", "r²SCAN puts europium's filled 4f states too high, so the real gap may be much wider than r²SCAN's.", "r²SCAN can choose the wrong magnetic order, or give one to a crystal that really has none."], "caution": "Some of these results are doubtful; see the notes after them.", "values": {"curie_temperature_K": null}, "structure": {"cell": {"a": 10.996, "b": 7.935, "c": 11.912}, "sites": [["K", "4a", 0, 0, 0], ["K", "4a", 0, 0, 0.4423], ["K", "4b", 0.25, 0.0535, 0.6552], ["K", "4b", 0.25, 0.2236, 0.947], ["Eu", "4b", 0.25, 0.4902, 0.7083], ["Si", "4b", 0.25, 0.2752, 0.4079], ["Si", "8c", 0.0316, 0.3055, 0.2294], ["O", "4a", 0, 0, 0.6839], ["O", "4b", 0.25, 0.0733, 0.4187], ["O", "4b", 0.25, 0.3774, 0.5233], ["O", "8c", 0.0899, 0.2817, 0.7759], ["O", "8c", 0.1039, 0.2144, 0.1301], ["O", "8c", 0.1286, 0.3385, 0.3357]], "relaxed_in": "r²SCAN", "starting_structure": "a guess, made by putting other elements into another crystal's structure, and relaxing or resizing it with learned potentials"}, "ground_state": {"method": "r²SCAN", "program": "dft", "energy_above_hull_meV_per_atom": 0, "magnetic_order": "ferromagnetic", "kind_of_order_is_decided_in_this_method": false}, "notes_on_the_results": {"notes": ["In this calculation it is an insulator. Its spins are Eu 6.99 μB, with what they induce around them.", "No coupling reaches 0.01 meV, so its spins are as good as free, and there are no values.", "In our tests this response put near neighbours' couplings up to about 4 meV too far in favour of the order that it started from. With couplings as weak as these, that can decide whether the order is stable, and raise its temperature and its magnons' energies and speeds.", "The remaining notes are on the crystal's structure and ground state.", "The magnetic order is undecided, since the lowest states are too close to rank with confidence."]}, "run_times": {"this_property": ["r²SCAN+U single point (34 atoms, 32 k-points, spin-polarised, light settings): 20 s on 16 vCPUs (Intel Xeon).", "r²SCAN+U single point with exchange couplings (34 atoms, 48 k-points, spin-polarised): 7.0 min on 32 vCPUs (Intel Xeon).", "Together these used 3.8 vCPU-hours."]}}